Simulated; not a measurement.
{"formula": "C5H11GdO8", "space_group": "P2_1/m", "property": "Bader charges", "method": {"name": "r²SCAN+rVV10, with Bader's analysis of the density", "program": "our DFT code", "known_error": "In our tests on over 100 crystals, our DFT code's and VASP's mean charges of an element differed by 0.01 e in the median, and by about 0.3 e at most, in perchlorates, where our DFT code's match a calculation with all the electrons."}, "notes": ["Sites are numbered by element in the order of the structure's list, and are given only where an element's atoms differ by 0.05 e or more.", "A Bader charge is not an oxidation state: in a salt it's usually smaller, and in an alloy it also counts how the atoms share the space.", "Our own script averages the atoms' charges, and gives any maximum of the density on a bond between two like atoms of a non-metal or metalloid to those atoms.", "The remaining notes are on the crystal's structure and ground state.", "The gap in r²SCAN+rVV10 is typically 20 to 30% too narrow, by our tests.", "r²SCAN+rVV10 can choose the wrong magnetic order, or give one to a crystal that really has none."], "caution": "The crystal's structure or ground state is in some doubt; see the notes after the results.", "values": {"mean_charges_e": {"Gd": 2.29, "H": 0.28, "C": 0.98, "O": -1.29}, "charges_of_unlike_sites_e": {"H1": 0.09, "H2": 0.08, "H3": 0.08, "H4": 0.65, "H5": 0.65, "H6": 0.07, "H7": 0.06, "C1": 1.72, "C2": 1.64, "C3": 1.65, "C4": -0.04, "C5": -0.06}, "mean_basin_volumes_Å3": {"Gd": 14.0, "H": 4.5, "C": 7.5, "O": 16.3}}, "structure": {"cell": {"a": 7.668, "b": 6.57, "c": 9.851, "beta": 109.73}, "sites": [["Gd", "2e", -0.0088, 0.25, 0.2507], ["H", "2e", 0.3922, 0.25, 0.9645], ["H", "2e", 0.4132, 0.25, 0.74], ["H", "2e", 0.8918, 0.25, 0.7213], ["H", "4f", 0.2193, 0.6283, 0.5536], ["H", "4f", 0.21, 0.6283, 0.0563], ["H", "4f", 0.4567, 0.6135, 0.3478], ["H", "4f", 0.4743, 0.6138, 0.8805], ["C", "2e", 0.0448, 0.25, 0.7574], ["C", "2e", 0.2783, 0.25, 0.1306], ["C", "2e", 0.293, 0.25, 0.5148], ["C", "2e", 0.4425, 0.25, 0.0823], ["C", "2e", 0.4607, 0.25, 0.6471], ["O", "2e", 0.7987, 0.25, 0.3939], ["O", "2e", 0.8037, 0.25, 0.0053], ["O", "4f", 0.1266, 0.0813, 0.7769], ["O", "4f", 0.207, 0.0834, 0.1519], ["O", "4f", 0.2201, 0.0835, 0.457]], "relaxed_in": "r²SCAN+rVV10", "starting_structure": "a measured one from the Crystallography Open Database"}, "ground_state": {"method": "r²SCAN+rVV10", "program": "our DFT code", "energy_above_hull_meV_per_atom": 74, "magnetic_order": "ferromagnetic", "kind_of_order_is_decided_in_this_method": false}, "notes_on_the_results": {"notes": ["The remaining notes are on the crystal's structure and ground state.", "Its volume ends 5% smaller than in the measured structure from which it began. The calculation leaves out thermal and zero-point expansion.", "The magnetic order is undecided, since the lowest states are too close to rank with confidence."]}, "run_times": {"this_property": ["Our DFT code, r²SCAN+rVV10 single point with Bader charges (50 atoms, 80 k-points, spin-polarised): 59 s on 16 vCPUs (AMD EPYC)."]}}